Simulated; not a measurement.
{"formula": "Rb3HS", "space_group": "P-1", "property": "effective masses", "method": {"name": "r²SCAN+rVV10 without spin–orbit coupling or phonons, as the bare bands' conductivity masses, averaged over each edge's carriers at 300 K", "program": "The DFT code and BoltzTraP2 26.3.1", "known_error": "We have no test on bands as narrow as its holes', whose masses depend strongly on the functional, and whose real carriers often hop as small polarons, while in our tests the electrons' masses of 12 semiconductors were 8% off HSE06's."}, "notes": ["A carrier's mass is the harmonic mean over directions.", "The distance to the next band is the least at one k-point, among the states within 0.1 eV of the edge.", "Coordinates of k are in the reciprocal axes of the conventional cell.", "The remaining notes are on the crystal's structure and ground state.", "The gap in r²SCAN+rVV10 is typically 20 to 30% too narrow, by our tests."], "values": {"electron_mass_mₑ": 1.1, "electron_masses_by_direction_mₑ": {"at 16° from a": 0.6, "at 14° from [110]": 1.1, "at 2° from the normal to the ab plane": 4.7}, "electron_density_of_states_mass_mₑ": 1.9, "effective_density_of_conduction_states_at_300_K_per_cm3": 6.7e+19, "conduction_bottom_at": "near k = (0.02, −0.05, 0.25)", "distance_to_the_next_conduction_band_eV": 0.25, "hole_mass_mₑ": 7.3, "hole_masses_by_direction_mₑ": {"at 8° from a": 4.2, "at 10° from the normal to the ac plane": 8.3, "at 11° from the normal to the ab plane": 18}, "hole_density_of_states_mass_mₑ": 7.9, "effective_density_of_valence_states_at_300_K_per_cm3": 5.5e+20, "valence_top_at": "zone-boundary point k = (0.5, 0, −0.5)", "distance_to_the_next_valence_band_eV": 0.01}, "structure": {"cell": {"a": 5.546, "b": 7.706, "c": 8.665, "alpha": 104.09, "beta": 106.63, "gamma": 98.62}, "sites": [["Rb", "2i", 0.0792, 0.2449, 0.4651], ["Rb", "2i", 0.317, 0.5401, 0.1931], ["Rb", "2i", 0.3613, 0.0204, 0.1547], ["H", "2i", 0.3935, 0.6565, 0.5809], ["S", "2i", 0.1692, 0.1959, 0.8356]], "relaxed_in": "r²SCAN+rVV10", "starting_structure": "a calculated one from the Alexandria database"}, "ground_state": {"method": "r²SCAN+rVV10", "program": "dft", "energy_above_hull_meV_per_atom": 60, "magnetic_order": "none"}, "run_times": {"this_property": ["r²SCAN+rVV10 single point with band energies, 5 runs (10 atoms, 36 k-points): from 10 s (bands at 86 k-points) to 19 s (bands at 320 k-points) on 16 vCPUs (Intel Xeon), summing to 65 s.", "r²SCAN+rVV10 single point with band energies (10 atoms, 36 k-points, bands at 1 k-point): 11 s on 4 vCPUs (Intel Xeon).", "BoltzTraP2, band interpolation and Boltzmann transport (10 atoms, 9 bands, 572 irreducible k-points): 8 s on 4 vCPUs (AMD EPYC).", "Together these used 19 vCPU-minutes."]}}